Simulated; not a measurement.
{"formula": "Cu5SnO4(BO3)2", "space_group": "P2_1/c", "property": "magnetic ground state among collinear orders", "method": {"name": "r²SCAN+U (U = 3 eV on Cu)", "program": "dft", "known_error": "It can choose the wrong order, or give one to a crystal that really has none, and on three antiferromagnets of divalent Cu in our tests, r²SCAN with a U made the strongest coupling 1.3 to 1.9 times the measured one. Its competing phases and elements may have used any of our builds. Put on one zero, their energies agreed within 0.13 meV per atom in nine of ten, but about one magnetic run in fifty ended in another state."}, "notes": ["The moments are spins alone, and a site's is that within a sphere whose radius is about 0.4 of its atom's shortest bond.", "A label such as Cu1 counts that element's sites, in the structure's order.", "The values with spin–orbit coupling rest on a further run, with no atom moved and the spins started along c. All the others leave it out.", "In our tests on ten oxides and oxychlorides of divalent Cu, the gap in r²SCAN with a U missed measured ones by 0.4 eV on average, and was from 1.0 too narrow to 0.4 too wide."], "caution": "Some of these results are doubtful; see the notes after them.", "structure": {"cell": {"a": 6.369, "b": 9.556, "c": 12.185, "beta": 93.67}, "sites": [["Cu", "2a", 0, 0, 0], ["Cu", "2b", 0.5, 0, 0], ["Cu", "4e", 0.0221, -0.0006, 0.2806], ["Cu", "4e", 0.2123, 0.7324, 0.6233], ["Cu", "4e", 0.2564, 0.5188, 1.0002], ["Cu", "4e", 0.4658, 0.5222, 0.2245], ["Sn", "4e", 0.2841, 0.2359, 0.8776], ["B", "4e", 0.1893, 0.7238, 0.3668], ["B", "4e", 0.309, 0.2462, 0.1299], ["O", "4e", 0.021, 0.1051, 0.8553], ["O", "4e", 0.0853, 0.1088, 0.4131], ["O", "4e", 0.1702, 0.6568, 0.2662], ["O", "4e", 0.186, 0.6513, 0.4647], ["O", "4e", 0.2188, 0.6336, 0.8667], ["O", "4e", 0.2861, 0.112, 0.6296], ["O", "4e", 0.318, 0.1722, 0.2271], ["O", "4e", 0.317, 0.1655, 0.037], ["O", "4e", 0.4402, 0.6374, 0.0937], ["O", "4e", 0.506, 0.5817, 0.6441]], "relaxed_in": "r²SCAN+U (U = 3 eV on Cu)", "starting_structure": "a calculated one from the Open Quantum Materials Database"}, "values": {"magnetic_order": "ferrimagnetic", "kind_of_order_is_decided_in_this_method": false, "net_moment_μB_per_formula_unit": 1.0, "magnetisation_T": 0.063, "site_moments_μB": {"Cu1": 0.7, "Cu2": 0.71, "Cu3": -0.7, "Cu4": 0.71, "Cu5": 0.69, "Cu6": -0.7, "O1": 0.09, "O4": 0.08, "O9": 0.04}, "with_spin_orbit": {"sizes_of_spin_moments_μB": {"Cu": 0.7}, "net_spin_moment_μB_per_formula_unit": 1.0}, "without_it_on_the_same_k_points": {"sizes_of_spin_moments_μB": {"Cu": 0.7}, "net_spin_moment_μB_per_formula_unit": 1.0}, "list_of_orders": [{"order": "the ground state's order (spins opposed in all of the Cu5–Cu6 pairs at 2.96 Å, none of the Cu1–Cu4 pairs at 2.97 Å, all of the Cu3–Cu5 pairs at 2.97 Å, all of the Cu3–Cu4 pairs at 3.21 Å and none of the Cu4–Cu5 pairs at 4.26 Å)", "energy_meV_per_magnetic_atom": -8.0}, {"order": "spins opposed in none of the Cu5–Cu6 pairs at 2.96 Å, all of the Cu1–Cu4 pairs at 2.97 Å, none of the Cu3–Cu5 pairs at 2.97 Å, all of the Cu3–Cu4 pairs at 3.21 Å and none of the Cu4–Cu5 pairs at 4.26 Å", "energy_meV_per_magnetic_atom": -7.8}, {"order": "spins opposed in none of the Cu5–Cu6 pairs at 2.96 Å, none of the Cu1–Cu4 pairs at 2.97 Å, all of the Cu3–Cu5 pairs at 2.97 Å, all of the Cu3–Cu4 pairs at 3.21 Å and none of the Cu4–Cu5 pairs at 4.26 Å", "energy_meV_per_magnetic_atom": -7.8}, {"order": "spins opposed in half of the Cu5–Cu6 pairs at 2.96 Å, half of the Cu1–Cu4 pairs at 2.97 Å, half of the Cu3–Cu5 pairs at 2.97 Å, half of the Cu3–Cu4 pairs at 3.21 Å and all of the Cu4–Cu5 pairs at 4.26 Å", "energy_meV_per_magnetic_atom": -6.5}, {"order": "parallel spins", "energy_meV_per_magnetic_atom": 0}]}, "ground_state": {"method": "r²SCAN+U", "program": "dft", "energy_above_hull_meV_per_atom": 22}, "notes_on_the_results": {"notes": ["By their coarse meshes of k-points, the list's energies can be several meV off.", "The magnetic order is undecided, since the lowest states are too close to rank with confidence. One of them has a net moment of 2.0 μB per formula unit, and the values are for another. Spins are parallel out to 2.83 Å, and opposed in all of the Cu5–Cu6 pairs at 2.96 Å and in all of the Cu3–Cu5 pairs at 2.98 Å. The pairs that O bridges at over 140° are Cu–O–Cu at 4.25 Å (155°), all parallel.", "This is the lowest state found from 94 collinear starts. The list's distances and energies, per Cu, are from rougher runs with fewer k-points, on the structure relaxed from parallel spins. With the two compared states relaxed and with the full k-points, this state lies 8.8 meV per Cu below parallel spins. The list leaves out further states, from −7.4 up.", "The electrons with a U may settle in several states, and this is the lowest that a search found in this cell."]}}